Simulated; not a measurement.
{"formula": "Na2BeF4", "space_group": "P2_1/c", "property": "electronic permittivity and Born charges", "method": {"name": "HSE06 perturbation theory, with the ions held, on the structure from r²SCAN", "program": "dft", "known_error": "In our tests of HSE06 on 19 crystals without moments, the electronic permittivity was typically 2% from the measured one, and at worst 35% too low."}, "notes": ["The indices and the reflectance, at normal incidence, hold well below the gap and above the vibrations, and the polarisability is by Clausius and Mossotti's relation. A single permittivity is a mean over directions, and the single index and the reflectance follow from the mean electronic permittivity. The principal indices are listed lowest first, and the birefringence is their spread.", "Tensors have x along a and y in the plane of a and b, and a Born tensor is that of the atom at its site's listed position, with a row for each direction of the field. An element's sites are numbered in the structure's order.", "The structure's stability wasn't tested in HSE06.", "The remaining notes are on the crystal's structure and ground state.", "The gap of a halide in r²SCAN is typically 25 to 35% too narrow, by our tests."], "structure": {"cell": {"a": 5.533, "b": 7.926, "c": 8.773, "beta": 118.44}, "sites": [["Na", "4e", 0.0865, 0.1562, 0.3735], ["Na", "4e", 0.3531, 0.0137, 0.1338], ["Be", "4e", 0.2544, 0.6952, 0.9621], ["F", "4e", 0.0154, 0.6821, 0.433], ["F", "4e", 0.1743, 0.6067, 0.7896], ["F", "4e", 0.2876, 0.5644, 0.1015], ["F", "4e", 0.4818, 0.1957, 0.9777]], "relaxed_in": "r²SCAN", "starting_structure": "a measured one from the Crystallography Open Database"}, "values": {"electronic_permittivity": 1.72, "refractive_index": 1.31, "principal_refractive_indices": [1.311, 1.314, 1.314], "birefringence": 0.003, "reflectance_below_the_gap": 0.018, "electronic_polarisability_Å3_per_formula_unit": 3.92, "electronic_permittivity_tensor": [[1.72, 0, 0], [0, 1.73, 0], [0, 0, 1.72]], "born_charges_e": [{"site": "Na1", "mean": 1.04, "tensor": [[1.05, -0.02, -0.01], [-0.04, 1.05, -0.05], [-0.02, -0.04, 1.03]]}, {"site": "Na2", "mean": 1.06, "tensor": [[1.05, 0.02, -0.02], [0.02, 1.06, 0.02], [-0.01, 0.01, 1.06]]}, {"site": "Be", "mean": 1.68, "tensor": [[1.68, 0.01, 0], [0, 1.7, 0.01], [-0.01, 0.01, 1.66]]}, {"site": "F1", "mean": -0.95, "tensor": [[-1.06, -0.21, -0.03], [-0.21, -0.96, -0.06], [-0.03, -0.06, -0.84]]}, {"site": "F2", "mean": -0.94, "tensor": [[-0.78, 0.05, 0.1], [0.06, -0.93, -0.14], [0.1, -0.14, -1.11]]}, {"site": "F3", "mean": -0.94, "tensor": [[-0.85, -0.05, 0.06], [-0.05, -0.96, 0.17], [0.07, 0.17, -1.01]]}, {"site": "F4", "mean": -0.95, "tensor": [[-1.1, -0.17, -0.09], [-0.16, -0.95, -0.05], [-0.1, -0.05, -0.8]]}]}, "ground_state": {"method": "r²SCAN", "program": "dft", "energy_above_hull_meV_per_atom": 0, "magnetic_order": "none"}, "run_times": {"this_property": ["HSE06 single point (28 atoms, 8 k-points): 15 s on 16 vCPUs (AMD EPYC).", "HSE06 DFPT permittivity and Born charges with their ground state (28 atoms, 8 k-points, further k-points of its own for the field's response): 89 s on 16 vCPUs (AMD EPYC).", "Together these used 28 vCPU-minutes."]}}